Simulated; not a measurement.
{"molecule": "W(O)H2", "what": "How dihydridooxotungsten ionises, takes up an electron and breaks into ions, in the gas", "formula": "H2OW", "about": "Each species is calculated as one molecule in vacuum, in its lowest form found. Molecules are chosen to fill series, and some have never been made.", "series": ["The ions of M(O)H2, in the gas", "The ions of W(O)X2, in the gas", "The ions of WOₙH2, in the gas", "The ions of W(O)Hₙ, in the gas", "Ions by the loss of O from M(O)H2, in the gas", "Ions by the loss of O from W(O)X2, in the gas", "Ions by the loss of O from W(O)Hₙ, in the gas", "Ions by the loss of H from M(O)H2, in the gas", "Ions by the loss of X from W(O)X2, in the gas", "Ions by the loss of H from WOₙH2, in the gas"], "method": {"program": "PySCF 2.15.1, with density fitting. Our own code converges most of its orbitals, by direct minimisation, moves the atoms, and does some of its sums in a faster order.", "structures": "Relaxed in ωB97X-D3(BJ) and def2-TZVP (def2-SVP on C and H past 12 atoms), with core potentials beyond Kr, and with diffuse s and p functions for an anion. Differences of its forces gave the harmonic vibrations. Hirshfeld's charges and spins rest on spherical, spin-restricted Hartree–Fock atoms in their ground configurations, with fractional fillings.", "search": "A neutral's shapes, conformers and spins were searched with the learned potential OrbMol-v2, and then with DFT. Each ion was relaxed in its likely spins, first in def2-SVP, from the neutral's structure, from forms that the potential proposed and, with up to 8 atoms, from stretched and bent ones. It's the lowest form that any start reached, even if its bonds changed. Other isomers weren't searched for, and may lie lower.", "energies": "Differences of single points on those structures, with all electrons and scalar relativity (X2C), in x2c-TZVPPall with diffuse s, p and d functions (on H, x2c-TZVPall with a diffuse s). Each electronic state is the lowest found in ωB97X-D3(BJ), and the other methods start from it. Open shells are unrestricted, and so is a singlet where that was found to lower it. The main method is ωB97M-V, whose VV10 term is added after convergence, and B2GP-PLYP is a double hybrid. Each species has the spin that is lowest in ωB97M-V, unless all three other functionals put another lower. PBE0, and r²SCAN more so, tend to spread a hole or an extra electron too widely, which makes such ions too stable. An anion counts only if it holds its electron, in ωB97M-V and at its own structure, since the energy of one that doesn't depends on the basis.", "CCSD(T)": "On BHandHLYP's determinant of the same state, in x2c-QZVPPall with diffuse s to f functions (on H, x2c-TZVPPall with diffuse s and p). The empty orbitals are cut to the natural ones with fillings over about 10⁻⁴, and MP2 adds the rest. The valence is correlated, with the outer core of groups 1 to 12 and the filled d shell of groups 13 and 14. It isn't extrapolated to a complete basis.", "shared_terms": "Every method's value includes the same spin–orbit shift, from two-component X2C with Boettger's screening, in a split-valence basis, with 30% exact and 70% non-collinear Slater exchange, whose spin part is scaled where a transition metal's spin would otherwise change. In tests that scaling itself lowered a state by up to 0.14 eV (2% of an ionisation energy), and which states had it isn't recorded. The shift can also miss much of a degenerate level's lowering, which matters most in small radicals of heavy metals. Adiabatic values and thresholds are for 0 K, with the same unscaled zero-point energies. Vertical ones have none. An affinity is positive where the anion lies below the neutral."}, "checks_against_measurements": ["On 24 measured vertical ionisation energies of transition metals' compounds (d⁰ and d¹⁰ halides and oxides, metallocenes and two carbonyls), ωB97M-V is off by a mean of 0.22 eV (2.3%), which passes the limit of 5% that was set beforehand, as do its trends. It had no case like this one, so this counts as unchecked.", "On 23 measured adiabatic ionisation energies of transition metals' compounds (small oxides, carbonyls, Cp compounds and three monofluorides), ωB97M-V is off by a mean of 0.22 eV (2.9%), which passes the limit of 5% that was set beforehand, as do its trends. It had no case like this one, so this counts as unchecked.", "On 36 measured adiabatic electron affinities of transition metals' compounds (mostly oxides and carbonyls, with only two halides), ωB97M-V is off by a mean of 0.20 eV (9.8%), which passes the limit of 12% that was set beforehand, as do its trends. It had no case like this one, so this counts as unchecked.", "On 14 measured vertical detachment energies (two thirds of them of metal halides' closed-shell anions), ωB97M-V is off by a mean of 0.13 eV (2.7%), but that is too few to judge. It gave no value for 1 more. Its mean signed error is -2.0%, and its largest is 0.22 eV. Its differences between related molecules are 17% off, and 5 of the 5 that are clearly not zero have the right sign. The other methods' mean errors are PBE0-D3(BJ) 11.1% on 14, r²SCAN-D4 15.0% on 14, B2GP-PLYP-D3(BJ) 5.4% on 14, CCSD(T) 1.2% on 14.", "On 16 measured thresholds of dissociative ionisation (of halomethanes, three hydrides and three carbonyls), ωB97M-V is off by a mean of 0.25 eV (2.1%), which passes the limit of 3% that was set beforehand, as do its trends. It had no case like this one, so this counts as unchecked.", "Vertical affinities and the other thresholds have no check of their own."], "check_of_the_search": "120 of these molecules, of up to 25 atoms, were drawn at random and calculated again from other starts, with twice the search. Of 63 main-group ones, 59 kept their ionisation energies and adiabatic affinity within 0.05 eV (about 0.5% of an ionisation energy), and in 1 a value changed by over 0.2 eV or only one search found the ion. Of 57 with a transition metal, 54 kept their ionisation energies and adiabatic affinity within 0.05 eV (about 0.5% of an ionisation energy), and in none a value changed by over 0.2 eV or only one search found the ion.", "check_in_a_second_code": "Psi4 1.11 repeated ωB97M-V's single points for 56 small molecules drawn at random, from its own first guess and with no search for the electronic state. Of 99 adiabatic ionisation energies and affinities, 88 agree within 0.02 eV (about 0.2% of an ionisation energy, or 1% of an affinity), and 9 differ by over 0.1 eV. In 8 of those Psi4's total energies are the higher, as they would be if it stopped in a higher state. The median difference is 0.3 meV. ", "doubts": ["Some of these results are doubtful; see the notes after them."], "ionisation": {"vertical_ionisation_energy": {"eV": {"ωB97M-V": 9.56, "PBE0-D3(BJ)": 9.6, "r²SCAN-D4": 9.55, "B2GP-PLYP-D3(BJ)": 9.43, "CCSD(T)": 9.48}, "agreement": "They agree on its sign, and span 0.17 eV (2% of ωB97M-V's).", "of_which_eV": {"spin–orbit": -0.12}}, "adiabatic_ionisation_energy": {"eV": {"ωB97M-V": 8.44, "PBE0-D3(BJ)": 8.4, "r²SCAN-D4": 8.34, "B2GP-PLYP-D3(BJ)": 8.23, "CCSD(T)": 8.3}, "agreement": "They agree on its sign, and span 0.21 eV (2% of ωB97M-V's).", "of_which_eV": {"zero-point": 0.06, "spin–orbit": 0.01}}, "the_ion's_relaxation_from_the_neutral's_structure_in_ωB97M-V_eV": -1.31, "the_orbital_that_is_emptied_in_ωB97M-V": {"percent_on": {"W 5d": 99}, "rms_radius_Å": 1.2, "without_that_electron_it_is_a": "doublet"}}, "attachment": {"vertical_electron_affinity": {"eV": {"ωB97M-V": 1.28, "PBE0-D3(BJ)": 1.17, "r²SCAN-D4": 1.21, "B2GP-PLYP-D3(BJ)": 1.23, "CCSD(T)": 1.32}, "agreement": "They agree on its sign, and span 0.15 eV (12% of ωB97M-V's).", "of_which_eV": {"spin–orbit": 0.06}}, "adiabatic_electron_affinity": {"eV": {"ωB97M-V": 1.32, "PBE0-D3(BJ)": 1.21, "r²SCAN-D4": 1.27, "B2GP-PLYP-D3(BJ)": 1.29, "CCSD(T)": 1.39}, "agreement": "They agree on its sign, and span 0.18 eV (14% of ωB97M-V's).", "of_which_eV": {"zero-point": 0.02, "spin–orbit": 0.05}}, "anion's_vertical_detachment_energy": {"eV": {"ωB97M-V": 1.37, "PBE0-D3(BJ)": 1.26, "r²SCAN-D4": 1.3, "B2GP-PLYP-D3(BJ)": 1.31, "CCSD(T)": 1.39}, "agreement": "They agree on its sign, and span 0.13 eV (9% of ωB97M-V's).", "of_which_eV": {"spin–orbit": 0.06}}, "the_ion's_relaxation_from_the_neutral's_structure_in_ωB97M-V_eV": -0.03, "the_extra_electron's_orbital_in_the_relaxed_anion_in_ωB97M-V": {"percent_on": {"W 5d": 69, "W 6s": 27, "beyond the free atoms' filled and partly filled shells": 4}, "rms_radius_Å": 1.7, "without_that_electron_it_is_a": "triplet"}}, "breaking": {"a_threshold_is": "The least energy that an electron has to bring, for two parts at rest in their lowest forms. An ion can appear later than that, since no barrier or rate of breaking is calculated, and attachment happens only at the molecule's resonances, which aren't calculated either. A negative threshold means that the step gives out energy. To break a bond into neutrals or an ion pair, an electron usually has to excite the molecule first, which can take several eV more than the energy given. Only the breaks that are listed were calculated, and another, such as one within a ligand or the loss of H2 or HX, may need less.", "breaks": [{"parts": [{"species": "WH2", "name": "tungsten dihydride", "spins": {"WH2": "quintet", "WH2⁺": "sextet", "WH2⁻": "sextet"}, "in_ωB97M-V_eV": {"adiabatic ionisation energy, to WH2⁺ (rearranged)": 8.31, "adiabatic electron affinity": 0.74}, "notes": ["WH2⁺ has 1 new H–H contact at a bonding distance (0.80 Å).", "In the search's def2-SVP, the lowest form with the neutral's bonds is a quartet 0.1 eV higher, which may not be a minimum."]}, {"species": "O", "name": "oxygen atom", "spins": {"O": "triplet", "O⁺": "quartet", "O⁻": "doublet"}, "in_ωB97M-V_eV": {"adiabatic ionisation energy": 13.79, "adiabatic electron affinity": 1.47}}], "thresholds": [{"bond dissociation energy at 0 K": "W(O)H2 → WH2 + O", "eV": {"ωB97M-V": 7.54, "PBE0-D3(BJ)": 7.37, "r²SCAN-D4": 7.66, "B2GP-PLYP-D3(BJ)": 7.83, "CCSD(T)": 7.67}, "agreement": "They agree on its sign, and span 0.46 eV (6% of ωB97M-V's).", "of_which_eV": {"zero-point": -0.12, "spin–orbit": 0.08}}, {"dissociative ionisation": "e⁻ + W(O)H2 → WH2⁺ (rearranged) + O + 2 e⁻", "eV": {"ωB97M-V": 15.85, "PBE0-D3(BJ)": 15.7, "r²SCAN-D4": 16.08, "B2GP-PLYP-D3(BJ)": 16.09, "CCSD(T)": 15.86}, "agreement": "They agree on its sign, and span 0.39 eV (2% of ωB97M-V's).", "of_which_eV": {"zero-point": -0.03, "spin–orbit": 0.11}, "dissociation_energy_of_W(O)H2⁺_into_these_in_ωB97M-V_eV": 7.41}, {"dissociative ionisation": "e⁻ + W(O)H2 → WH2 + O⁺ + 2 e⁻", "eV": {"ωB97M-V": 21.33, "PBE0-D3(BJ)": 21.2, "r²SCAN-D4": 21.35, "B2GP-PLYP-D3(BJ)": 21.48, "CCSD(T)": 21.17}, "agreement": "They agree on its sign, and span 0.31 eV (1% of ωB97M-V's).", "of_which_eV": {"zero-point": -0.12, "spin–orbit": 0.08}, "dissociation_energy_of_W(O)H2⁺_into_these_in_ωB97M-V_eV": 12.89}, {"dissociative attachment": "e⁻ + W(O)H2 → WH2⁻ + O", "eV": {"ωB97M-V": 6.8, "PBE0-D3(BJ)": 6.62, "r²SCAN-D4": 6.94, "B2GP-PLYP-D3(BJ)": 7.19, "CCSD(T)": 6.87}, "agreement": "They agree on its sign, and span 0.57 eV (8% of ωB97M-V's).", "of_which_eV": {"zero-point": -0.21, "spin–orbit": 0.12}, "dissociation_energy_of_W(O)H2⁻_into_these_in_ωB97M-V_eV": 8.12}, {"dissociative attachment": "e⁻ + W(O)H2 → WH2 + O⁻", "eV": {"ωB97M-V": 6.07, "PBE0-D3(BJ)": 6.0, "r²SCAN-D4": 6.17, "B2GP-PLYP-D3(BJ)": 6.45, "CCSD(T)": 6.28}, "agreement": "They agree on its sign, and span 0.45 eV (7% of ωB97M-V's).", "of_which_eV": {"zero-point": -0.12, "spin–orbit": 0.08}, "dissociation_energy_of_W(O)H2⁻_into_these_in_ωB97M-V_eV": 7.39}, {"ion pair": "e⁻ + W(O)H2 → WH2⁺ (rearranged) + O⁻ + e⁻", "eV": {"ωB97M-V": 14.38, "PBE0-D3(BJ)": 14.34, "r²SCAN-D4": 14.59, "B2GP-PLYP-D3(BJ)": 14.72, "CCSD(T)": 14.47}, "agreement": "They agree on its sign, and span 0.38 eV (3% of ωB97M-V's).", "of_which_eV": {"zero-point": -0.03, "spin–orbit": 0.11}}]}, {"parts": [{"species": "W(O)H", "name": "hydridooxotungsten", "spins": {"W(O)H": "quartet", "W(O)H⁺": "triplet", "W(O)H⁻": "triplet"}, "in_ωB97M-V_eV": {"adiabatic ionisation energy": 7.93, "adiabatic electron affinity": 1.48}}, {"species": "H", "name": "hydrogen atom", "spins": {"H": "doublet", "H⁺": "singlet", "H⁻": "singlet"}, "in_ωB97M-V_eV": {"adiabatic ionisation energy": 13.45, "adiabatic electron affinity": 0.76}}], "thresholds": [{"bond dissociation energy at 0 K": "W(O)H2 → W(O)H + H", "eV": {"ωB97M-V": 3.35, "PBE0-D3(BJ)": 3.22, "r²SCAN-D4": 3.28, "B2GP-PLYP-D3(BJ)": 3.29, "CCSD(T)": 3.31}, "agreement": "They agree on its sign, and span 0.13 eV (4% of ωB97M-V's).", "of_which_eV": {"zero-point": -0.19, "spin–orbit": 0.01}}, {"dissociative ionisation": "e⁻ + W(O)H2 → W(O)H⁺ + H + 2 e⁻", "eV": {"ωB97M-V": 11.28, "PBE0-D3(BJ)": 11.15, "r²SCAN-D4": 11.2, "B2GP-PLYP-D3(BJ)": 11.04, "CCSD(T)": 11.12}, "agreement": "They agree on its sign, and span 0.24 eV (2% of ωB97M-V's).", "of_which_eV": {"zero-point": -0.16, "spin–orbit": 0.01}, "dissociation_energy_of_W(O)H2⁺_into_these_in_ωB97M-V_eV": 2.85}, {"dissociative ionisation": "e⁻ + W(O)H2 → W(O)H + H⁺ + 2 e⁻", "eV": {"ωB97M-V": 16.8, "PBE0-D3(BJ)": 16.85, "r²SCAN-D4": 16.88, "B2GP-PLYP-D3(BJ)": 16.87, "CCSD(T)": 16.91}, "agreement": "They agree on its sign, and span 0.11 eV (1% of ωB97M-V's).", "of_which_eV": {"zero-point": -0.19, "spin–orbit": 0.01}, "dissociation_energy_of_W(O)H2⁺_into_these_in_ωB97M-V_eV": 8.36}, {"dissociative attachment": "e⁻ + W(O)H2 → W(O)H⁻ + H", "eV": {"ωB97M-V": 1.87, "PBE0-D3(BJ)": 1.92, "r²SCAN-D4": 2.01, "B2GP-PLYP-D3(BJ)": 1.91, "CCSD(T)": 1.79}, "agreement": "They agree on its sign, and span 0.22 eV (12% of ωB97M-V's).", "of_which_eV": {"zero-point": -0.21, "spin–orbit": -0.14}, "dissociation_energy_of_W(O)H2⁻_into_these_in_ωB97M-V_eV": 3.19}, {"dissociative attachment": "e⁻ + W(O)H2 → W(O)H + H⁻", "eV": {"ωB97M-V": 2.59, "PBE0-D3(BJ)": 2.63, "r²SCAN-D4": 2.6, "B2GP-PLYP-D3(BJ)": 2.78, "CCSD(T)": 2.59}, "agreement": "They agree on its sign, and span 0.19 eV (7% of ωB97M-V's).", "of_which_eV": {"zero-point": -0.19, "spin–orbit": 0.01}, "dissociation_energy_of_W(O)H2⁻_into_these_in_ωB97M-V_eV": 3.91}, {"ion pair": "e⁻ + W(O)H2 → W(O)H⁺ + H⁻ + e⁻", "eV": {"ωB97M-V": 10.52, "PBE0-D3(BJ)": 10.56, "r²SCAN-D4": 10.53, "B2GP-PLYP-D3(BJ)": 10.53, "CCSD(T)": 10.4}, "agreement": "They agree on its sign, and span 0.16 eV (2% of ωB97M-V's).", "of_which_eV": {"zero-point": -0.16, "spin–orbit": 0.01}}]}], "notes": ["In ωB97M-V the lowest dissociative ionisation here is e⁻ + W(O)H2 → W(O)H⁺ + H + 2 e⁻, at 11.28 eV. It's the lowest in the other methods too.", "In ωB97M-V the lowest dissociative attachment here is e⁻ + W(O)H2 → W(O)H⁻ + H, at 1.87 eV. It's the lowest in the other methods too."]}, "structures": [{"species": "W(O)H2", "spin": "triplet", "⟨S²⟩_in_ωB97M-V": 2.01, "spins_relaxed": ["singlet", "triplet"], "electronic_energies_of_other_low_spins_over_this_one_eV": {"singlet": {"ωB97M-V": 0.3, "PBE0-D3(BJ)": 0.36, "r²SCAN-D4": 0.19, "B2GP-PLYP-D3(BJ)": 0.29, "note": "This is a mixture of spins (⟨S²⟩ is 0.96 in ωB97M-V), so the pure singlet's gap may differ much. It's probably about twice as large."}}, "starts_relaxed": {"by the learned potential": 34, "by DFT": 10}, "in_ωB97X-D3(BJ)": {"parts": [{"part": "W", "count": 1, "Hirshfeld_charge_e": 0.57, "Hirshfeld_spin": 2.0}, {"part": "O", "count": 1, "distances_Å": {"W–O": 1.672}, "Hirshfeld_charge_e": -0.3, "Hirshfeld_spin": -0.04}, {"part": "H", "count": 2, "distances_Å": {"W–H": 1.754}, "Hirshfeld_charge_e": -0.14, "Hirshfeld_spin": 0.02}], "angles_degrees": {"H–W–H": [127], "H–W–O": [117]}, "zero_point_energy_eV": 0.404, "harmonic_wavenumbers_cm⁻¹": "302 525 774 1094 1891 1926", "atoms_Å": "W 0.000 0.000 0.000; O -0.325 -0.111 -1.637; H 1.253 1.133 0.474; H -0.948 -1.029 1.059"}}, {"species": "W(O)H2⁺", "spin": "doublet", "⟨S²⟩_in_ωB97M-V": 0.76, "spins_relaxed": ["doublet", "quartet"], "starts_relaxed": {"by the learned potential": 40, "by DFT": 11}, "in_ωB97X-D3(BJ)": {"parts": [{"part": "W", "count": 1, "Hirshfeld_charge_e": 1.12, "Hirshfeld_spin": 1.02}, {"part": "O", "count": 1, "distances_Å": {"W–O": 1.631}, "Hirshfeld_charge_e": -0.12, "Hirshfeld_spin": -0.04}, {"part": "H", "count": 2, "distances_Å": {"W–H": 1.676}, "Hirshfeld_charge_e": 0.0, "Hirshfeld_spin": 0.01}], "angles_degrees": {"H–W–H": [103], "H–W–O": [97]}, "zero_point_energy_eV": 0.461, "harmonic_wavenumbers_cm⁻¹": "542 703 710 1184 2140 2156", "atoms_Å": "W 0.000 0.000 0.000; O -0.787 0.452 -1.355; H 0.475 1.532 0.485; H -1.358 -0.295 0.937"}}, {"species": "W(O)H2⁻", "spin": "doublet", "⟨S²⟩_in_ωB97M-V": 0.79, "spins_relaxed": ["doublet", "quartet"], "electronic_energies_of_other_low_spins_over_this_one_eV": {"quartet": {"ωB97M-V": 0.1, "PBE0-D3(BJ)": 0.0, "r²SCAN-D4": 0.02, "B2GP-PLYP-D3(BJ)": 0.2}}, "starts_relaxed": {"by the learned potential": 40, "by DFT": 16}, "in_ωB97X-D3(BJ)": {"parts": [{"part": "W", "count": 1, "Hirshfeld_charge_e": -0.15, "Hirshfeld_spin": 0.98}, {"part": "O", "count": 1, "distances_Å": {"W–O": 1.696}, "Hirshfeld_charge_e": -0.43, "Hirshfeld_spin": -0.02}, {"part": "H", "count": 2, "distances_Å": {"W–H": 1.78}, "Hirshfeld_charge_e": -0.21, "Hirshfeld_spin": 0.02}], "angles_degrees": {"H–W–H": [133], "H–W–O": [114]}, "zero_point_energy_eV": 0.38, "harmonic_wavenumbers_cm⁻¹": "425 514 689 1021 1710 1763", "atoms_Å": "W 0.000 0.000 0.000; O -0.288 -0.137 -1.665; H 1.258 1.191 0.410; H -0.992 -1.102 0.985"}}], "notes_on_the_results": {"doubts": ["CCSD(T) is unsure, since its triples move it by 0.72 eV for e⁻ + W(O)H2 → WH2⁺ (rearranged) + O + 2 e⁻ (and over 0.6 eV for 1 more threshold).", "The quartet of W(O)H2⁻ lies too close to its doublet to be sure of its spin.", "In the reference determinant of B2GP-PLYP-D3(BJ), W(O)H⁻ is a mixture of spins (⟨S²⟩ is 2.16, against 2.00 for a pure triplet), which makes B2GP-PLYP-D3(BJ) less sure."]}, "run_times": ["search over shapes, conformers and spins, with the learned potential OrbMol-v2, 3 runs (3 to 4 atoms): 12 to 18 s each on 4 vCPUs (AMD EPYC, Intel Xeon).", "ωB97X-D3(BJ) relaxations of a neutral species, with its vibrations, and its single points in four functionals and with spin–orbit coupling, and its ions at that structure, its Hartree–Fock orbitals and its dipole in small fields, in PySCF, 5 runs (1 to 4 atoms): 6 to 371 s each on 4 vCPUs (AMD EPYC, Intel Xeon).", "CCSD(T) in a quadruple-zeta basis, in PySCF, 6 runs (3 to 4 atoms): 66 to 254 s each on 8 vCPUs (AMD EPYC).", "search over the ions' shapes, conformers and spins, with the learned potential OrbMol-v2, 3 runs (3 to 4 atoms): 19 to 31 s each on 4 vCPUs (AMD EPYC, Intel Xeon).", "ωB97X-D3(BJ) relaxations of a cation, with its vibrations, and its single points in four functionals and with spin–orbit coupling, in PySCF, 5 runs (1 to 4 atoms): 4 to 263 s each on 4 vCPUs (AMD EPYC).", "ωB97X-D3(BJ) relaxations of an anion, with its vibrations, and its single points in four functionals and with spin–orbit coupling, in PySCF, 5 runs (1 to 4 atoms): 4 to 539 s each on 4 vCPUs (AMD EPYC).", "CCSD(T) in a quadruple-zeta basis, in PySCF, 9 runs (1 to 3 atoms): 4 to 121 s each on 4 vCPUs (AMD EPYC, Intel Xeon)."]}